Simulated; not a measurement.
{"formula": "Ba5Bi2O9(O2)", "space_group": "C2", "property": "relaxed structure and formation energy", "method": {"name": "r²SCAN", "program": "dft", "known_error": "On oxides and halides in our tests, it missed measured formation enthalpies by 0.07 eV per atom and volumes by 1% on average. Its competing phases and elements may have used any of our builds. Put on one zero, their energies agreed within 0.13 meV per atom in nine of ten, but about one magnetic run in fifty ended in another state."}, "notes": ["A learned potential took the relaxation's first steps, and DFT finished it. No distortion of lower symmetry was looked for, except any that an order of spins or orbitals brings, so the crystal may be unstable against one.", "The values with spin–orbit coupling rest on a further run, with no atom moved. All the others leave it out. In our tests on four compounds of Pb, formation energies lay 0.12 eV per atom below measured enthalpies on average without the coupling, and 0.03 below with it.", "The hull is built from a list of measured and predicted phases of these elements, in the same method. Most of those were relaxed by a learned potential and then loosely by DFT, which in a few left the potential's cell as it was.", "Without spin–orbit coupling, which lowers free atoms of Tl, Pb, Bi and Po, the cohesive energy is too high.", "A label such as Ba1 counts that element's sites, in the structure's order.", "The formation energy is relative to bcc Ba, rhombohedral Bi and O₂ molecules.", "Our list of phases has no other structure of this formula, so none was compared.", "The gap in r²SCAN is typically 20 to 30% too narrow, by our tests."], "structure": {"cell": {"a": 6.207, "b": 10.704, "c": 18.753, "beta": 93.01}, "sites": [["Ba", "2a", 0, 0, 0], ["Ba", "2b", 0, 0.3179, 0.5], ["Ba", "4c", 0.002, 0.6572, 0.617], ["Ba", "4c", 0.0019, 0.6565, 0.1172], ["Ba", "4c", 0.0081, 0.3168, 0.727], ["Ba", "4c", 0.0135, 0.9897, 0.2267], ["Bi", "4c", 0.0183, 0.3265, 0.9196], ["Bi", "4c", 0.0157, 0.9897, 0.4196], ["O", "2a", 0, 0.478, 0], ["O", "2b", 0, 0.8367, 0.5], ["O", "4c", 0.039, 0.1608, 0.3733], ["O", "4c", 0.0454, 0.1582, 0.8701], ["O", "4c", 0.0886, 0.7074, 0.2512], ["O", "4c", 0.1194, 0.6368, 0.7516], ["O", "4c", 0.1925, 0.4107, 0.1524], ["O", "4c", 0.206, 0.9146, 0.652], ["O", "4c", 0.2189, 0.4135, 0.6236], ["O", "4c", 0.2127, 0.9045, 0.1204], ["O", "4c", 0.2255, 0.0591, 0.5104], ["O", "4c", 0.2237, 0.2547, 0.0118]], "relaxed_in": "r²SCAN", "before_relaxation": {"source": "a guess, made by putting other elements into another crystal's structure, and relaxing or resizing it with learned potentials", "space_group": "C2", "cell": {"a": 6.22, "b": 10.712, "c": 18.712, "beta": 93.32}, "sites": [["Ba", "2a", 0, 0, 0], ["Ba", "2b", 0, 0.3156, 0.5], ["Ba", "4c", 0.0026, 0.6566, 0.6173], ["Ba", "4c", 0.003, 0.658, 0.1172], ["Ba", "4c", 0.0106, 0.3195, 0.727], ["Ba", "4c", 0.0134, 0.9932, 0.227], ["Bi", "4c", 0.0174, 0.3268, 0.9194], ["Bi", "4c", 0.0177, 0.9887, 0.4194], ["O", "2a", 0, 0.479, 0], ["O", "2b", 0, 0.8362, 0.5], ["O", "4c", 0.0453, 0.1584, 0.3711], ["O", "4c", 0.0458, 0.1576, 0.8705], ["O", "4c", 0.0988, 0.6972, 0.2518], ["O", "4c", 0.1071, 0.6276, 0.7521], ["O", "4c", 0.1971, 0.4079, 0.1533], ["O", "4c", 0.1993, 0.91, 0.6534], ["O", "4c", 0.2137, 0.4123, 0.6221], ["O", "4c", 0.2139, 0.9039, 0.1216], ["O", "4c", 0.2245, 0.0601, 0.5117], ["O", "4c", 0.2244, 0.2551, 0.0119]]}}, "values": {"formation_energy_eV_per_atom": -2.136, "energy_above_hull_meV_per_atom": 5, "cohesive_energy_eV_per_atom": 4.69, "band_gap_eV": 1.62, "gap_is_direct": true, "least_direct_gap_eV": 1.62, "density_g_per_cm3": 6.84, "volume_Å3_per_atom": 17.28, "magnetic_order": "none", "formation_energy_with_spin_orbit_eV_per_atom": -2.088, "band_gap_with_spin_orbit_eV": 1.65, "least_direct_gap_with_spin_orbit_eV": 1.65, "dimensions_of_bonding": 3, "is_polar": true, "nearest_neighbours_Å": {"O–O": 1.5, "Bi–O": 2.04, "Ba–O": 2.51}, "neighbours": {"Ba1 and Ba2": "10 O at 2.75 to 3.15 Å [2 more O at 3.62 to 3.65 Å]", "Ba3 and Ba4": "11 O at 2.60 to 3.42 Å", "Ba5": "9 O at 2.51 to 3.52 Å [1 more O at 3.93 Å]", "Ba6": "9 O at 2.52 to 3.57 Å and 2 Ba at 3.57 and 3.61 Å [1 more O at 3.89 Å]", "Bi1 and Bi2": "6 O at 2.04 to 2.23 Å [BiO₆ octahedron, angles 77 to 99°]", "O1, O2 and O12": "2 Bi at 2.17 to 2.23 Å (86 to 87° apart) and 4 Ba at 2.76 to 3.21 Å", "O3": "1 Bi at 2.04 Å and 5 Ba (1 at 2.52, 2 at 2.85 to 2.93 and 2 at 3.30 to 3.37 Å)", "O4, O9 and O10": "1 Bi at 2.04 Å and 5 Ba at 2.57 to 3.42 Å", "O5": "1 O at 1.50 Å and 5 Ba (4 at 2.60 to 3.09 and 1 at 3.57 Å)", "O6": "1 O at 1.50 Å and 5 Ba (3 at 2.60 to 2.78, 1 at 3.14 and 1 at 3.52 Å)", "O7": "1 Bi at 2.04 Å and 4 Ba (1 at 2.52, 2 at 2.82 to 2.95 and 1 at 3.41 Å)", "O8": "1 Bi at 2.04 Å and 4 Ba (1 at 2.51 and 3 at 2.83 to 3.27 Å)", "O11": "2 Bi at 2.17 and 2.22 Å (87° apart) and 4 Ba (1 at 2.77 and 3 at 3.10 to 3.18 Å)"}, "shortest_distances_of_other_pairs_Å": {"Bi–Bi": 3.03, "Ba–Bi": 3.59}, "lowest_mixture_of_other_formulas": [{"formula": "Ba4Bi2O9", "space_group": "P-1", "share_of_atoms": 0.833, "formation_energy_eV_per_atom": -2.152, "structure_is_by_analogy": true}, {"formula": "BaO2", "space_group": "I4/mmm", "share_of_atoms": 0.167, "formation_energy_eV_per_atom": -2.087, "structure_is_from": "the Materials Project"}], "energy_above_that_mixture_meV_per_atom": 5}, "notes_on_the_results": {"notes": ["Through their 10 O, Ba1 and Ba2 each share faces with 6 Ba and 4 Bi, edges with 2 Ba and 2 Bi, and corners with 10 Ba. Through their 11 O, Ba3 and Ba4 each share faces with 10 Ba and 3 Bi, an edge with 1 Ba, and corners with 6 Ba and 3 Bi. Through their 9 O, Ba5 and Ba6 each share faces with 8 Ba and 1 Bi, edges with 2 Ba, and corners with 4 Ba and 3 Bi. Through its 6 O, each Bi shares faces with 6 Ba and 1 Bi, an edge with 1 Ba, and corners with 6 Ba.", "The relaxed crystal is itself among the listed phases, one built by analogy with a form of Ba₅Nb₂O₁₁.", "No moments survive from a start with parallel spins.", "The band gap is direct, at Γ."]}, "run_times": {"relaxation_and_ground_state": ["The learned potential PET-MAD, first guess at the structure, which DFT may not use (36 atoms): 18 s on 4 vCPUs (AMD EPYC).", "r²SCAN single point, 2 runs (36 atoms): 27 s (64 k-points) and 31 s (24 k-points, spin-polarised) on 16 vCPUs (AMD EPYC).", "r²SCAN single point (36 atoms, 12 k-points): 31 s on 4 vCPUs (AMD EPYC).", "r²SCAN relaxation (36 atoms, 24 k-points, 7 steps): 28 s on 16 vCPUs (AMD EPYC).", "r²SCAN single point with band energies, 2 runs (36 atoms, 24 k-points): 17 s (bands at 5 k-points) and 41 s (bands at 46 k-points) on 16 vCPUs (AMD EPYC).", "r²SCAN+SOC single point with band energies (36 atoms, 12 k-points, bands at 9 k-points): 42 s on 16 vCPUs (AMD EPYC).", "Together these used 53 vCPU-minutes."]}}